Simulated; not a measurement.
{"formula": "LaNbO4", "space_group": "I4_1/a", "property": "relaxed structure and ground state", "method": {"name": "revPBE", "program": "dft", "in_general": "The crystal is relaxed with density functional theory in a plane-wave PAW code, using revPBE, a GGA functional, with spin. DFT starts from a learned potential's guess (PET-MAD or PET-OMat) where that lies near the starting structure, and from the starting structure too where the guess goes far. A few collinear magnetic orders are tried wherever a moment survives, and the relaxation keeps the starting symmetry unless such an order lowers it. All this is at 0 K, for perfectly ordered crystals, without zero-point energy, spin–orbit coupling, a Hubbard U or long-range dispersion forces."}, "values": {"volume_Å3_per_atom": 14.78, "density_g_per_cm3": 5.54, "formation_energy_eV_per_atom": -3.011, "band_gap_eV": 4.13, "least_direct_gap_eV": 4.22, "magnetic_order": "none"}, "structure": {"origin_choice": 2, "cell": {"a": 5.465, "c": 11.874}, "sites": [["La", "4a", 0, 0.25, 0.125], ["Nb", "4b", 0, 0.25, 0.625], ["O", "16f", 0.1549, 0.003, 0.7088]], "relaxed_in": "revPBE", "starting_structure": "a measured one from the Crystallography Open Database", "before_relaxation": {"space_group": "C2/c", "cell": {"a": 7.358, "b": 11.542, "c": 5.216, "beta": 130.93}, "sites": [["La", "4e", 0, 0.1294, 0.25], ["Nb", "4e", 0, 0.6037, 0.25], ["O", "8f", 0.1442, 0.2964, 0.6553], ["O", "8f", 0.2359, 0.4661, 0.1838]]}}, "measured": ["The calculation began from the structure of COD 1525401 (Physica Status Solidi, Sectio A: Applied Research 50, 695, 1978)."], "notes_on_the_results": {"notes": ["Relaxed LaNbO₄: space group I4_1/a, 12 atoms in the primitive cell, 14.78 Å³ per atom, 5.54 g/cm³", "The crystal began in space group C2/c with 12 atoms in the primitive cell, and ended within 0.03 Å of this higher symmetry.", "Neighbours: La has 8 O (4 at 2.54 and 4 at 2.55 Å) [LaO₈ triangular dodecahedron]. Nb has 4 O at 1.88 Å [NbO₄ tetrahedron, angles 106 to 116°]. O has 1 Nb at 1.88 Å and 2 La at 2.54 and 2.55 Å. The shortest La–Nb distance is 3.86 Å.", "Formation energy: −3.011 eV per atom, from double hcp La (space group P6_3/mmc), bcc Nb (space group Im-3m) and O₂ molecules.", "Magnetism: no moments survive from a start with parallel spins.", "Band gap (revPBE): 4.13 eV, indirect, from a point near k = (0, 0, 0.5) to a point near k = (0.39, 0.5, 0). The least direct gap is 4.22 eV, at the zone-boundary point k = (0, 0, 1). Here k is in the reciprocal axes of the conventional cell."]}, "run_times": {"this_calculation": ["revPBE single point (12 atoms, 60 k-points, spin-polarised): 6 s on 4 vCPUs (AMD EPYC).", "revPBE relaxation, 2 runs (12 atoms, 60 k-points): 8 s (8 steps) and 8 s (5 steps) on 4 vCPUs (AMD EPYC).", "revPBE relaxation (12 atoms, 200 k-points, 2 steps): 4 s on 16 vCPUs (AMD EPYC).", "revPBE single point with band energies, 3 runs (12 atoms, 60 k-points): from 5 s (bands at 9 k-points) to 14 s (bands at 95 k-points) on 4 vCPUs (Intel Xeon), summing to 26 s.", "Together these used 4.3 vCPU-minutes."]}}